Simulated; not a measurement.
{"formula": "K2Ca2OsO6", "space_group": "C2/m", "property": "band gap", "method": {"name": "HSE06, without phonons or spin–orbit coupling", "program": "dft", "known_error": "In our one test on a magnet of a 4d or 5d metal HSE06's gap was about 2 eV wider than the measured one, and in 44 magnetic insulators of 3d metals it missed by 0.7 eV on average."}, "notes": ["Whether the gap is direct is judged in the zone of the magnetic cell, which is twice as large as the crystal's primitive cell and folds its bands.", "Spin–orbit coupling, which is left out, may change this gap.", "The remaining notes are on the crystal's structure and ground state.", "The magnetic orders were compared without spin–orbit coupling, which is strong on Os, and can change which is lowest.", "r²SCAN can choose the wrong magnetic order, or give one to a crystal that really has none."], "caution": "Some of these results are doubtful; see the notes after them.", "values": {"band_gap_eV": 1.51, "gap_type": "indirect", "least_direct_gap_eV": 1.54, "band_gap_with_spin_orbit_eV": null}, "structure": {"cell": {"a": 5.825, "b": 9.711, "c": 6.491, "beta": 107.79}, "sites": [["K", "4g", 0, 0.1696, 0], ["Ca", "4h", 0, 0.3376, 0.5], ["Os", "2c", 0, 0, 0.5], ["O", "4i", 0.2227, 0, 0.3211], ["O", "8j", 0.1965, 0.1426, 0.674]], "relaxed_in": "r²SCAN", "starting_structure": "a calculated one from the Alexandria database"}, "ground_state": {"method": "r²SCAN", "program": "dft", "energy_above_hull_meV_per_atom": 52, "band_gap_eV": 0.28, "band_gap_with_spin_orbit_eV": 0.25, "magnetic_order": "antiferromagnetic"}, "notes_on_the_results": {"notes": ["HSE06 can hold up moments and open a false gap in a compound of a 4d or 5d metal that is really a metal, as many ruthenates and molybdates are.", "HSE06 with spin–orbit coupling isn't set up here for magnets. The change that the coupling makes in r²SCAN would leave a gap of 1.48 eV, but what it does to this partly filled shell there needn't hold in HSE06."]}, "run_times": {"this_property": ["HSE06 single point with band energies (22 atoms, 30 k-points, bands at 7 k-points, spin-polarised): 99 s on 16 vCPUs (Intel Xeon)."]}}